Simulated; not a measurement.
{"formula": "Li2SnF6", "space_group": "P4_2/mnm", "property": "infrared spectrum", "method": {"name": "r²SCAN, from the harmonic vibrations at Γ and the Born charges", "program": "dft", "known_error": "In our tests of r²SCAN on 200 measured infrared and Raman lines of 41 crystals, half of the frequencies were within 1.6% and nine in ten within 7%, soft ones worst, but no intensity was compared with a measurement."}, "notes": ["By symmetry, the optical modes are 4A1g + 2B1g + 4B2g + 6Eg, seen in Raman spectra alone; 4A2u + 8Eu, seen in infrared spectra alone; and A1u + 2A2g + 5B1u + B2u, seen in neither.", "Only a few kinds of bond are examined in naming a mode's motion, so it may also stretch others.", "The lines are at their harmonic, transverse frequencies. Stability away from Γ wasn't calculated. Intensities are areas, averaged over directions and for a mole of the formula as it's written. A relative one has the largest as 100, and is null where symmetry forbids the line. Brackets give the direction of the field that is absorbed. Only the main shares of the kinetic energy are given.", "The values leave out spin–orbit coupling.", "The remaining notes are on the crystal's structure and ground state.", "The gap of a halide in r²SCAN is typically 25 to 35% too narrow, by our tests."], "structure": {"cell": {"a": 4.695, "c": 9.132}, "sites": [["Li", "4e", 0, 0, 0.3387], ["Sn", "2a", 0, 0, 0], ["F", "4f", 0.2982, 0.2982, 0], ["F", "8j", 0.3021, 0.3021, 0.3387]], "relaxed_in": "r²SCAN", "starting_structure": "a calculated one from the Materials Cloud three-dimensional crystals database, as copied in the data set Massive Atomic Diversity"}, "values": {"infrared_active_lines": 12, "strongest_line_cm-1": 301, "its_intensity_km_per_mol": 573, "total_intensity_km_per_mol": 2373, "highest_polar_longitudinal_frequency_cm-1": 632, "lines": [{"frequency_cm-1": 58, "symmetry": "B1g", "relative_intensity": null, "raman_active": true, "kinetic_energy": "F 100%", "motion": "turns SnF₆ groups"}, {"frequency_cm-1": 73, "symmetry": "Eu (⊥ c)", "relative_intensity": 0, "raman_active": false, "kinetic_energy": "Sn 63%, F 32%", "motion": "shifts SnF₆ groups"}, {"frequency_cm-1": 110, "symmetry": "A2g", "relative_intensity": null, "raman_active": false, "kinetic_energy": "F 100%", "motion": "turns SnF₆ groups"}, {"frequency_cm-1": 114, "symmetry": "B1u", "relative_intensity": null, "raman_active": false, "kinetic_energy": "Sn 65%, F 34%", "motion": "shifts SnF₆ groups"}, {"frequency_cm-1": 150, "symmetry": "Eg", "relative_intensity": null, "raman_active": true, "kinetic_energy": "F 95%", "motion": "turns SnF₆ groups"}, {"frequency_cm-1": 164, "symmetry": "A1u", "relative_intensity": null, "raman_active": false, "kinetic_energy": "F 100%", "motion": "bends SnF₆ groups"}, {"frequency_cm-1": 183, "symmetry": "Eu (⊥ c)", "relative_intensity": 14, "raman_active": false, "kinetic_energy": "F 78%, Sn 20%", "motion": "bends SnF₆ groups"}, {"frequency_cm-1": 186, "symmetry": "Eg", "relative_intensity": null, "raman_active": true, "kinetic_energy": "F 98%", "motion": "turns SnF₆ groups"}, {"frequency_cm-1": 212, "symmetry": "B2u", "relative_intensity": null, "raman_active": false, "kinetic_energy": "F 100%", "motion": "bends SnF₆ groups"}, {"frequency_cm-1": 214, "symmetry": "Eu (⊥ c)", "relative_intensity": 53, "raman_active": false, "kinetic_energy": "F 74%, Sn 19%", "motion": "bends SnF₆ groups"}, {"frequency_cm-1": 223, "symmetry": "B1u", "relative_intensity": null, "raman_active": false, "kinetic_energy": "F 67%, Li 31%", "motion": "bends SnF₆ groups"}, {"frequency_cm-1": 236, "symmetry": "Eg", "relative_intensity": null, "raman_active": true, "kinetic_energy": "F 57%, Li 43%"}, {"frequency_cm-1": 239, "symmetry": "Eu (⊥ c)", "relative_intensity": 0, "raman_active": false, "kinetic_energy": "F 97%", "motion": "bends SnF₆ groups"}, {"frequency_cm-1": 260, "symmetry": "B1g", "relative_intensity": null, "raman_active": true, "kinetic_energy": "F 100%", "motion": "bends SnF₆ groups"}, {"frequency_cm-1": 267, "symmetry": "A2u (∥ c)", "relative_intensity": 9, "raman_active": false, "kinetic_energy": "F 82%, Sn 17%", "motion": "bends SnF₆ groups"}, {"frequency_cm-1": 274, "symmetry": "B1u", "relative_intensity": null, "raman_active": false, "kinetic_energy": "F 88%", "motion": "bends SnF₆ groups"}, {"frequency_cm-1": 274, "symmetry": "Eg", "relative_intensity": null, "raman_active": true, "kinetic_energy": "Li 53%, F 47%"}, {"frequency_cm-1": 277, "symmetry": "A2g", "relative_intensity": null, "raman_active": false, "kinetic_energy": "F 100%", "motion": "bends SnF₆ groups"}, {"frequency_cm-1": 284, "symmetry": "A1g", "relative_intensity": null, "raman_active": true, "kinetic_energy": "F 95%", "motion": "bends SnF₆ groups"}, {"frequency_cm-1": 286, "symmetry": "A2u (∥ c)", "relative_intensity": 49, "raman_active": false, "kinetic_energy": "F 79%", "motion": "bends SnF₆ groups"}, {"frequency_cm-1": 298, "symmetry": "B2g", "relative_intensity": null, "raman_active": true, "kinetic_energy": "F 92%", "motion": "bends SnF₆ groups"}, {"frequency_cm-1": 301, "symmetry": "Eu (⊥ c)", "relative_intensity": 100, "raman_active": false, "kinetic_energy": "Li 90%"}, {"frequency_cm-1": 318, "symmetry": "Eg", "relative_intensity": null, "raman_active": true, "kinetic_energy": "Li 93%"}, {"frequency_cm-1": 353, "symmetry": "Eu (⊥ c)", "relative_intensity": 11, "raman_active": false, "kinetic_energy": "Li 88%"}, {"frequency_cm-1": 362, "symmetry": "A2u (∥ c)", "relative_intensity": 51, "raman_active": false, "kinetic_energy": "Li 82%"}, {"frequency_cm-1": 400, "symmetry": "A1g", "relative_intensity": null, "raman_active": true, "kinetic_energy": "Li 87%"}, {"frequency_cm-1": 408, "symmetry": "B1u", "relative_intensity": null, "raman_active": false, "kinetic_energy": "Li 57%, F 41%"}, {"frequency_cm-1": 444, "symmetry": "B2g", "relative_intensity": null, "raman_active": true, "kinetic_energy": "F 52%, Li 48%"}, {"frequency_cm-1": 478, "symmetry": "Eg", "relative_intensity": null, "raman_active": true, "kinetic_energy": "F 97%", "motion": "stretches Sn–F antisymmetrically"}, {"frequency_cm-1": 497, "symmetry": "A1g", "relative_intensity": null, "raman_active": true, "kinetic_energy": "F 92%", "motion": "stretches Sn–F antisymmetrically"}, {"frequency_cm-1": 526, "symmetry": "B2g", "relative_intensity": null, "raman_active": true, "kinetic_energy": "F 69%, Li 31%", "motion": "stretches Sn–F antisymmetrically"}, {"frequency_cm-1": 530, "symmetry": "Eu (⊥ c)", "relative_intensity": 65, "raman_active": false, "kinetic_energy": "F 82%, Sn 18%", "motion": "stretches Sn–F antisymmetrically"}, {"frequency_cm-1": 544, "symmetry": "Eu (⊥ c)", "relative_intensity": 26, "raman_active": false, "kinetic_energy": "F 78%, Sn 19%", "motion": "stretches Sn–F antisymmetrically"}, {"frequency_cm-1": 556, "symmetry": "A2u (∥ c)", "relative_intensity": 34, "raman_active": false, "kinetic_energy": "F 81%, Sn 19%", "motion": "stretches Sn–F antisymmetrically"}, {"frequency_cm-1": 577, "symmetry": "A1g", "relative_intensity": null, "raman_active": true, "kinetic_energy": "F 100%", "motion": "stretches Sn–F symmetrically"}, {"frequency_cm-1": 592, "symmetry": "B2g", "relative_intensity": null, "raman_active": true, "kinetic_energy": "F 88%", "motion": "stretches Sn–F symmetrically"}, {"frequency_cm-1": 616, "symmetry": "B1u", "relative_intensity": null, "raman_active": false, "kinetic_energy": "F 70%, Sn 25%", "motion": "stretches Sn–F antisymmetrically"}]}, "ground_state": {"method": "r²SCAN", "program": "dft", "energy_above_hull_meV_per_atom": 10, "magnetic_order": "none"}, "notes_on_the_results": {"notes": ["The Born charges, as means over directions and each element's atoms, are 1.13 for Li, 3.66 for Sn and −0.98 for F. A line's dipole needn't follow from the mean Born charges, since their principal values run from −1.46 to −0.70 for F.", "The remaining notes are on the crystal's structure and ground state.", "The crystal lies 10 meV per atom above another structure of this formula, one from the Materials Project in space group P-31m."]}, "run_times": {"this_property": ["r²SCAN DFPT Γ-point phonons, permittivity and Born charges with their ground state (18 atoms, 75 k-points, further k-points of its own for the field's response): 28 s on 16 vCPUs (AMD EPYC)."]}}